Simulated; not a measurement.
{"formula": "C7H7LaN2O8", "space_group": "P-1", "property": "Seebeck coefficient against doping and temperature", "of": {"carriers": "electrons"}, "method": {"name": "Boltzmann equation at a constant relaxation time, on HSE06's bands with spin–orbit coupling, as our own script fitted them to its levels and r²SCAN's", "program": "The DFT code and BoltzTraP2 26.3.1", "known_error": "In our only tests with gaps over 1 eV in r²SCAN, on three oxides and TiCoSb, whose gaps reach 2.2 eV, it fell short of all 14 measured coefficients, typically by a third."}, "notes": ["BoltzTraP2 interpolated the bands from 50 k-points that symmetry leaves distinct, and misses further points near the edges by about 2 meV.", "Each mass is that of one parabolic band with as many electrons and the same conductivity or Seebeck coefficient.", "While one sign of carrier conducts, the coefficient depends on how the relaxation time changes with energy, and not on its length. The second set of values has scattering in proportion to the density of states, which in doped crystals missed measurements by more, nearly always falling short, and sometimes had the wrong sign.", "The highest power factor is sought among the dopings of 10¹⁷ to 10²¹ per cm³ that give the coefficient the carriers' own sign, and leave the Fermi level within 0.5 eV of the gap.", "Doping only moves the Fermi level in the static crystal's bands, which is crude at 10²¹ per cm³. Phonon drag and polarons are left out, and whether the crystal can be so doped or so heated isn't calculated.", "The remaining notes are on the crystal's structure and ground state.", "The gap in r²SCAN+rVV10 is typically 20 to 30% too narrow, by our tests."], "caution": "Some of these results are doubtful; see the notes after them.", "values": {"net_doping_per_cm3": [1e+18, 1e+19, 1e+20, 1e+21], "seebeck_coefficient_microvolt_per_K": {"300 K": [-691, -493, -294, -90], "600 K": [-722, -524, -324, -115], "900 K": [-736, -538, -338, -129]}, "seebeck_coefficient_with_scattering_by_density_of_states_microvolt_per_K": {"300 K": [-678, -480, -284, -96], "600 K": [-720, -522, -322, -114], "900 K": [-734, -535, -336, -126]}, "seebeck_coefficient_by_axis_microvolt_per_K": {"best conducting": {"300 K": [-701, -502, -304, -100], "600 K": [-727, -529, -329, -118], "900 K": [-738, -539, -340, -129]}, "second": {"300 K": [-658, -459, -259, -44], "600 K": [-698, -499, -300, -96], "900 K": [-726, -528, -329, -128]}, "third": {"300 K": [-674, -475, -276, -60], "600 K": [-708, -510, -310, -104], "900 K": [-732, -534, -335, -132]}}, "conductivity_over_relaxation_time_1e18_per_ohm_m_s": {"300 K": [0.0045, 0.045, 0.44, 3.7], "600 K": [0.0031, 0.031, 0.3, 2.5], "900 K": [0.0022, 0.022, 0.22, 1.8]}, "conductivity_over_relaxation_time_by_axis_1e18_per_ohm_m_s": {"best conducting": {"300 K": [0.01, 0.1, 1.0, 8.9], "600 K": [0.0075, 0.075, 0.74, 6.3], "900 K": [0.0054, 0.054, 0.53, 4.4]}, "second": {"300 K": [0.0027, 0.027, 0.26, 1.6], "600 K": [0.0014, 0.014, 0.14, 0.98], "900 K": [0.00094, 0.0094, 0.092, 0.71]}, "third": {"300 K": [0.00063, 0.0063, 0.062, 0.44], "600 K": [0.00038, 0.0038, 0.037, 0.28], "900 K": [0.00026, 0.0026, 0.025, 0.2]}}, "fermi_level_above_the_conduction_band_bottom_eV": {"300 K": [-0.16, -0.1, -0.04, 0.04], "600 K": [-0.36, -0.24, -0.12, 0.02], "900 K": [-0.57, -0.4, -0.21, -0.02]}, "conductivity_mass_in_electron_masses": {"300 K": [6.2, 6.3, 6.4, 7.7], "600 K": [9.1, 9.1, 9.3, 11], "900 K": [13, 13, 13, 16]}, "seebeck_mass_in_electron_masses": {"300 K": [4.6, 4.6, 4.5, 3.2], "600 K": [2.9, 2.9, 2.9, 2.1], "900 K": [2.2, 2.2, 2.1, 1.7]}, "highest_power_factor_over_relaxation_time_1e10_W_per_m_K2_s": {"300 K": 5.0, "600 K": 4.6, "900 K": 3.8}, "doping_at_that_power_factor_per_cm3": {"300 K": 3e+20, "600 K": 4e+20, "900 K": 5e+20}, "seebeck_coefficient_at_that_power_factor_microvolt_per_K": {"300 K": -187, "600 K": -198, "900 K": -202}, "gap_of_these_bands_eV": 4.42}, "structure": {"cell": {"a": 7.861, "b": 8.631, "c": 8.721, "alpha": 115.24, "beta": 99.72, "gamma": 97.32}, "sites": [["La", "2i", 0.1624, 0.4206, 0.1781], ["C", "2i", 0.0716, 0.9938, 0.07], ["C", "2i", 0.1127, 0.3463, 0.7526], ["C", "2i", 0.2298, 0.2216, 0.7465], ["C", "2i", 0.2436, 0.09, 0.5899], ["C", "2i", 0.4194, 0.1288, 0.8985], ["C", "2i", 0.4324, -0.0043, 0.7414], ["C", "2i", 0.4412, 0.5263, 0.5659], ["O", "2i", 0.0119, 0.3264, 0.6159], ["O", "2i", 0.0547, 0.8492, 0.0749], ["O", "2i", 0.078, 0.7057, 0.7104], ["O", "2i", 0.1172, 0.4672, 0.9031], ["O", "2i", 0.1921, 0.1275, 0.1672], ["O", "2i", 0.2851, 0.529, 0.5049], ["O", "2i", 0.2968, 0.7315, 0.2505], ["O", "2i", 0.4913, 0.4375, 0.2794], ["N", "2i", 0.3155, 0.2388, 0.9009], ["N", "2i", 0.3431, 0.9755, 0.588], ["H", "2i", 0.0229, 0.7182, 0.6084], ["H", "2i", 0.1614, 0.6338, 0.6626], ["H", "2i", 0.1728, 0.076, 0.4648], ["H", "2i", 0.2243, 0.7801, 0.187], ["H", "2i", 0.3213, 0.817, 0.3769], ["H", "2i", 0.4938, 0.1483, 0.0242], ["H", "2i", 0.4816, 0.0936, 0.2596]], "relaxed_in": "r²SCAN+rVV10", "starting_structure": "a measured one from the Crystallography Open Database"}, "ground_state": {"method": "r²SCAN+rVV10", "program": "dft", "energy_above_hull_meV_per_atom": 149, "magnetic_order": "none"}, "notes_on_the_results": {"notes": ["The electrons are so heavy that they may hop rather than move in bands, which the calculation assumes.", "The bands are r²SCAN's, corrected by a fit to HSE06's own levels at 48 k-points. Near the edges the fit misses a point that is left out of it by about 10 meV, on average.", "The bands have a gap of 4.42 eV, against a gap of 3.15 eV in r²SCAN with spin–orbit coupling. HSE06 places f bands only roughly, so these results would be unreliable if the narrow f bands of La lay near a band edge, which this calculation doesn't tell.", "Within 0.3 eV of their bottom, the conduction bands have minima at the zone-boundary point k = (0, 0.5, −0.5) (one valley). Here k is in the reciprocal axes of the conventional cell. Near the valence band's top the fit misses one of HSE06's own levels by 46 meV. Valleys with a barrier of under 15 meV between them count as one.", "The values without an axis are for grains of all orientations side by side. In so low a symmetry the axes are the conductivity's principal ones, which are found anew at each doping and temperature. It can conduct under 5% as well along the third as it does at best, so the coefficient there is of little use."]}, "run_times": {"this_property": ["r²SCAN single point, 2 runs (50 atoms): 10 s (3×3×3 k-mesh) and 31 s (96 k-points) on 16 vCPUs (AMD EPYC).", "r²SCAN single point with band energies, 2 runs (50 atoms, 3×3×3 k-mesh): 21 s (bands at 52 k-points) and 30 s (bands at 93 k-points) on 16 vCPUs (AMD EPYC).", "r²SCAN+SOC single point with band energies, 4 runs (50 atoms, 3×3×3 k-mesh): from 40 s (bands at 4 k-points) to 82 s (bands at 50 k-points) on 16 vCPUs (Intel Xeon), summing to 3.8 min.", "Gaussian-process model of a hybrid's correction to the bands, 4 runs: 2 to 4 s each on 4 vCPUs (Intel Xeon), summing to 12 s.", "HSE06+SOC single point with band energies, 6 runs (50 atoms, 8 k-points, light settings): from 2.3 min (bands at 6 k-points) to 3.6 min (bands at 9 k-points) on 32 vCPUs (Intel Xeon), summing to 18 min.", "BoltzTraP2, band interpolation and Boltzmann transport (50 atoms, 22 bands, 50 irreducible k-points): 10 s on 4 vCPUs (Intel Xeon).", "BoltzTraP2, band interpolation and search for valleys (50 atoms, 22 bands, 50 irreducible k-points): 4 s on 4 vCPUs (Intel Xeon).", "Together these used 11 vCPU-hours."]}}